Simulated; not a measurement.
{"formula": "Na3U2HfN6", "space_group": "C2/m", "property": "orbital make-up of the electronic states", "method": {"name": "r²SCAN, with Löwdin's projections of the states", "program": "our DFT code", "known_error": "In our tests on 61 crystals, our DFT code and VASP agreed within 0.05 eV on a centre and 1 point on a share nine times in ten, but another choice of orbitals often changes a share by 10 to 60% of itself, and typically moves a centre by 0.1 eV, or by 0.3 for an early metal's d and 0.7 for a metal's p."}, "notes": ["Our DFT code projects the states on free atoms' orbitals, made orthogonal by Löwdin's method, and our own script averages over energy, so counts and shares are approximate.", "A shell's centre is the mean energy of the middle 80% of its filled states, over all its element's atoms, and its marks are the means around their 10% and 90% points. Its count includes its share of the bonds, so a formally empty shell has one too.", "What a shell has below the lowest energy that is counted, as in the 2s bands of N, O and F, is left out, so its count can be short.", "Energies are from the Fermi level, and states are counted down to −12 eV. A shell may have gaps between its marks, so its centre is a mean and needn't be a level. Weight in a distant band can pull a mark far out, and the centre too.", "In reality the 5f states of U are much changed by spin–orbit coupling and by correlation, which are left out, so their figures are only a rough guide.", "Densities of states are of both spins, and are converged to about 5%, except beside narrow peaks and in dips. Those at the Fermi level are averaged over about 0.1 eV, so beside a steep edge they take in its tail.", "The rest of the states lies in shells that aren't named, such as most elements' outer s, or in no orbital, as between the atoms. Most metals' empty p shells aren't projected on, so their neighbours' counts and shares take in part of that weight.", "The d shell of U is wide enough to take in part of the neighbours' states, so its weight in the filled states and at the Fermi level can be too high.", "These states are calculated without spin–orbit coupling, which would split Hf 5d.", "The remaining notes are on the crystal's structure and ground state.", "A partly filled 5f shell has several states in r²SCAN, and a calculation can end in one that is up to 0.1 eV per atom above the lowest, with another gap and another ranking of the magnetic orders. In our tests, r²SCAN's volumes for metals with moments on uranium ran from 4% too small to 7% too large. In our tests against measurement, r²SCAN bound U₂N₃ too strongly, by 0.12 to 0.15 eV per atom, though it had UN's formation energy right.", "The ground state's two gaps alone don't show whether spin–orbit coupling has inverted the bands.", "r²SCAN can give a metal moments that are too large, or that the real one lacks, and can choose the wrong order."], "caution": "The crystal's structure or ground state is in some doubt; see the notes after the results.", "values": {"filled_shells": {"U 6d": {"electrons_per_atom": 1.9, "centre_eV": -4.08, "lower_mark_eV": -5.3, "upper_mark_eV": -2.5}, "U 5f": {"electrons_per_atom": 2.6, "centre_eV": -2.25, "lower_mark_eV": -3.9, "upper_mark_eV": -0.2}, "Hf 5d": {"electrons_per_atom": 1.9, "centre_eV": -3.66, "lower_mark_eV": -4.8, "upper_mark_eV": -2.2}, "N 2p": {"electrons_per_atom": 3.9, "centre_eV": -3.21, "lower_mark_eV": -4.8, "upper_mark_eV": -1.7}}, "states_at_the_fermi_level_per_eV_per_atom": 0.12, "mean_states_per_eV_per_atom_in_ranges_from_the_fermi_level": {"−1.5 to 0 eV": 0.1, "−0.3 to 0 eV": 0.28, "0 to 0.3 eV": 0.25, "0 to 1.5 eV": 0.78}, "shares_at_the_fermi_level_percent": {"U 5f": 94, "N 2p": 3, "Hf 5d": 1, "the rest": 2}, "states_at_the_fermi_level_per_eV_per_atom_of_its_element": {"U 6d": 0.002, "U 5f": 0.7, "Hf 5d": 0.016, "N 2p": 0.007}}, "structure": {"cell": {"a": 5.885, "b": 10.196, "c": 5.972, "beta": 109.14}, "sites": [["Na", "2a", 0, 0, 0], ["Na", "4g", 0, 0.3366, 0], ["U", "4h", 0, 0.1667, 0.5], ["Hf", "2d", 0, 0.5, 0.5], ["N", "4i", 0.2281, 0, 0.6874], ["N", "8j", 0.2295, 0.3328, 0.6868]], "relaxed_in": "r²SCAN", "starting_structure": "a calculated one from the Alexandria database"}, "ground_state": {"method": "r²SCAN", "program": "our DFT code", "energy_above_hull_meV_per_atom": 0, "magnetic_order": "antiferromagnetic", "kind_of_order_is_decided_in_this_method": false}, "notes_on_the_results": {"notes": ["Within 1.5 eV of the Fermi level the density of states, per eV and atom and averaged over about 0.1 eV, is highest (1.89) at +1.10 eV. Unaveraged, it is under 0.002, as in a gap or a very light band, from about −1.28 to −0.28 eV.", "The remaining notes are on the crystal's structure and ground state.", "The ground state's moments on uranium are the spins alone, without the orbital moments that spin–orbit coupling brings. The real moments on uranium, and their order, may be quite different, and in many such metals they vanish.", "The magnetic order is undecided, since the lowest states are too close to rank with confidence.", "The ground state's Fermi level lies about 0.3 eV above a gap of about 1.0 eV, with 2 electrons between them for every 24 atoms. DFT can miss strong correlation in the 5f bands of uranium, so the real states at the Fermi level may be quite different."]}, "run_times": {"this_property": ["Our DFT code, r²SCAN single point with density of states (24 atoms, 196 k-points, 1,014-point k-mesh for the density of states, spin-polarised): 5.3 min on 16 vCPUs (Intel Xeon)."]}}